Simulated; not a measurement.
{"formula": "BaLa8CoSi6O26", "space_group": "P1", "property": "relaxed structure and formation energy", "method": {"name": "r²SCAN+U (U = 2.3 eV on Co)", "program": "dft", "known_error": "On oxides and halides with a U in our tests, it missed measured formation enthalpies by 0.03 eV per atom and volumes by 1% on average. Its competing phases and elements may have used any of our builds. Put on one zero, their energies agreed within 0.13 meV per atom in nine of ten, but about one magnetic run in fifty ended in another state."}, "notes": ["The hull is built from a list of measured and predicted phases of these elements, in the same method. Most of those were relaxed by a learned potential and then loosely by DFT, which in a few left the potential's cell as it was.", "The energies of the metals with a U, and of O₂, F₂ and Cl₂, each have a shift that is fitted to measured formation enthalpies.", "A label such as La1 counts that element's sites, in the structure's order.", "The crystal's structure is within 0.1 Å of space group P3.", "Our list of phases has no other structure of this formula, so none was compared.", "The relaxed crystal is itself among the listed phases, one from the Materials Project.", "In our tests on oxides, the gap in r²SCAN with a U missed measured ones by 0.5 eV on average, and was about as often too wide as too narrow.", "r²SCAN+U can choose the wrong magnetic order, or give one to a crystal that really has none.", "With a U, an order of the d orbitals can distort a crystal far more than it really does."], "caution": "Some of these results are doubtful; see the notes after them.", "values": {"formation_energy_eV_per_atom": -3.509, "energy_above_hull_meV_per_atom": 9, "band_gap_eV": 4.03, "gap_is_direct": true, "least_direct_gap_eV": 4.03, "density_g_per_cm3": 5.41, "volume_Å3_per_atom": 13.82, "magnetic_order": "ferromagnetic", "kind_of_order_is_decided_in_this_method": false, "net_moment_μB_per_formula_unit": 3.0, "dimensions_of_bonding": 3, "is_polar": true, "nearest_neighbours_Å": {"Si–O": 1.62, "Co–O": 2.2, "La–O": 2.3, "Ba–O": 2.59}, "neighbours": {"Ba": "9 O (3 at 2.59, 3 at 2.70 and 3 at 2.97 Å)", "La1": "9 O at 2.56 to 2.69 Å", "La2, La3 and La4": "8 O at 2.33 to 2.98 Å [2 more O at 3.56 to 3.63 Å]", "La5": "9 O (6 at 2.43 to 2.53 and 3 at 2.86 to 2.87 Å)", "La6, La7 and La8": "7 O at 2.30 to 2.67 Å [distorted LaO₇ pentagonal bipyramid; 1 more O at 3.25 to 3.26 Å]", "Co": "6 O at 2.20 to 2.24 Å", "Si1, Si2, Si3, Si4, Si5 and Si6": "4 O at 1.62 to 1.65 Å [SiO₄ tetrahedron, angles 103 to 116°]", "O1, O2, O3, O14, O15 and O16": "1 Si at 1.63 to 1.65 Å and 3 La at 2.40 to 2.87 Å", "O4": "3 La at 2.33 Å", "O5, O6 and O7": "1 Si at 1.62 Å, 2 La (1 at 2.43 and 1 at 2.80 to 2.81 Å) and 1 Ba at 2.59 Å", "O8, O9, O10, O21, O22 and O23": "1 Si at 1.62 to 1.63 Å, 1 Co at 2.20 to 2.24 Å (Si–O–Co 114 to 130°) and 2 La at 2.61 to 2.69 Å", "O11, O12 and O13": "1 Si at 1.63 Å and 3 La (2 at 2.42 to 2.45 and 1 at 2.95 to 2.98 Å)", "O17": "3 La at 2.30 Å", "O18, O19, O20, O24, O25 and O26": "1 Si at 1.63 to 1.65 Å, 2 La at 2.43 to 2.67 Å and 1 Ba at 2.70 to 2.97 Å"}, "shortest_distances_of_other_pairs_Å": {"Co–Si": 3.22, "La–Si": 3.22, "Ba–Si": 3.41, "Ba–La": 3.54, "La–Co": 3.56, "La–La": 3.95}, "lowest_mixture_of_other_formulas": [{"formula": "BaLa4Si3O13", "space_group": "P6_3", "share_of_atoms": 0.5, "formation_energy_eV_per_atom": -3.634, "structure_is_by_analogy": true}, {"formula": "La2Si2O7", "space_group": "P-1", "share_of_atoms": 0.262, "formation_energy_eV_per_atom": -3.584, "structure_is_from": "the Materials Project"}, {"formula": "La2SiO5", "space_group": "P2_1/c", "share_of_atoms": 0.191, "formation_energy_eV_per_atom": -3.696, "structure_is_from": "the Materials Project"}, {"formula": "CoO", "space_group": "P6_3mc", "share_of_atoms": 0.048, "formation_energy_eV_per_atom": -1.233, "structure_is_from": "the Materials Project"}], "energy_above_that_mixture_meV_per_atom": 9}, "structure": {"cell": {"a": 7.164, "b": 9.669, "c": 9.671, "alpha": 60.03, "beta": 89.97, "gamma": 89.98}, "sites": [["Ba", "1a", 0, 0, 0], ["La", "1a", 0.0231, 0.3329, 0.3339], ["La", "1a", 0.2604, 0.4219, 0.8938], ["La", "1a", 0.2604, 0.894, 0.6843], ["La", "1a", 0.2607, 0.6846, 0.4229], ["La", "1a", 0.506, 0.9996, 0.0001], ["La", "1a", 0.7581, 0.4366, 0.6529], ["La", "1a", 0.7578, 0.9102, 0.437], ["La", "1a", 0.7588, 0.6532, 0.9095], ["Co", "1a", 0.5265, 0.3363, 0.3303], ["Si", "1a", 0.2756, 0.0722, 0.3], ["Si", "1a", 0.2762, 0.2994, 0.6275], ["Si", "1a", 0.2758, 0.6277, 0.0726], ["Si", "1a", 0.7442, 0.0463, 0.6822], ["Si", "1a", 0.7439, 0.2714, 0.0461], ["Si", "1a", 0.7449, 0.6824, 0.2717], ["O", "1a", 0.0749, 0.0462, 0.3934], ["O", "1a", 0.0753, 0.3929, 0.5604], ["O", "1a", 0.0754, 0.5597, 0.0469], ["O", "1a", 0.1955, 0.6664, 0.6675], ["O", "1a", 0.2687, 0.0044, 0.1769], ["O", "1a", 0.2691, 0.1765, 0.8183], ["O", "1a", 0.2686, 0.8186, 0.0037], ["O", "1a", 0.3194, 0.2101, 0.5264], ["O", "1a", 0.3191, 0.2623, 0.2106], ["O", "1a", 0.3193, 0.5276, 0.2628], ["O", "1a", 0.4224, 0.4396, 0.6027], ["O", "1a", 0.4216, 0.9562, 0.44], ["O", "1a", 0.4232, 0.6018, 0.9586], ["O", "1a", 0.573, 0.3237, 0.9186], ["O", "1a", 0.5734, 0.9185, 0.7573], ["O", "1a", 0.5736, 0.7572, 0.3241], ["O", "1a", 0.7345, 0.6666, 0.6665], ["O", "1a", 0.7358, 0.0774, 0.1485], ["O", "1a", 0.7359, 0.1481, 0.7745], ["O", "1a", 0.7364, 0.7737, 0.0777], ["O", "1a", 0.7369, 0.3562, 0.1551], ["O", "1a", 0.7377, 0.1552, 0.4888], ["O", "1a", 0.7388, 0.4886, 0.3572], ["O", "1a", 0.9315, 0.3314, 0.9325], ["O", "1a", 0.9323, 0.7368, 0.3311], ["O", "1a", 0.9316, 0.9324, 0.7362]], "relaxed_in": "r²SCAN+U (U = 2.3 eV on Co)", "before_relaxation": {"source": "a calculated one from the Materials Project", "space_group": "P3", "cell": {"a": 9.813, "c": 7.238}, "sites": [["Ba", "1a", 0, 0, 0], ["La", "1a", 0, 0, 0.4988], ["La", "1b", "1/3", "2/3", 0.9893], ["La", "3d", 0.4248, 0.1003, 0.7469], ["La", "3d", 0.4348, 0.3429, 0.2511], ["Co", "1b", "1/3", "2/3", 0.4708], ["Si", "3d", 0.0447, 0.3142, 0.2595], ["Si", "3d", 0.0694, 0.7003, 0.7376], ["O", "1c", "2/3", "1/3", 0.2545], ["O", "1c", "2/3", "1/3", 0.758], ["O", "3d", 0.0209, 0.5943, 0.9316], ["O", "3d", 0.0756, 0.8553, 0.2651], ["O", "3d", 0.1614, 0.5072, 0.2657], ["O", "3d", 0.1848, 0.1774, 0.7312], ["O", "3d", 0.2042, 0.4673, 0.7274], ["O", "3d", 0.3243, 0.0796, 0.4348], ["O", "3d", 0.3333, 0.0719, 0.0754], ["O", "3d", 0.4299, 0.4176, 0.5701]]}}, "notes_on_the_results": {"notes": ["DFT reaches this structure both by itself and after a learned potential has taken the relaxation's first steps. No distortion of lower symmetry was looked for, except any that an order of spins or orbitals brings, so the crystal may be unstable against one.", "The crystal's relaxation began in space group P3 with 42 atoms in the primitive cell, and didn't keep that symmetry.", "Through its 9 O, Ba shares faces with 2 La, edges with 6 La and 3 Si, and corners with 3 Si. Through its 7 to 9 O, each La shares faces with 0 to 2 Ba and 0 to 2 Co, edges with 0 to 1 Ba, 3 to 6 La and 1 to 3 Si, and corners with 0 to 5 La, 0 to 1 Co and 3 to 4 Si. Through its 6 O, Co shares faces with 2 La, and corners with 6 La and 6 Si. Through their 4 O, Si1 to Si3 each share edges with 3 La, and corners with 1 Ba, 4 La and 1 Co. Through their 4 O, Si4 to Si6 each share edges with 1 Ba and 2 La, and corners with 5 La and 1 Co.", "The formation energy is relative to bcc Ba, double hcp La, Co's fitted energy, diamond Si and O₂'s fitted energy.", "The CoO in the mixture lies 4 meV per atom below its usual form, which is in space group Fm-3m (COD 1533087).", "The magnetic order is undecided, since the lowest states are too close to rank with confidence. The spins lie 7.2 Å or more apart and hardly couple, so they would be paramagnetic at all but the lowest temperatures.", "Occupations of the d shells' natural orbitals, out of 1 for each spin, with U = 2.3 eV on Co: Co, majority 1.00 × 5 and minority 1.00, 0.99, 0.09 × 2, 0.03.", "The electrons with a U may settle in several states, and this is the lowest that a search found in this cell. The orbitals with a U have less symmetry than the starting structure, and the atoms were free to follow.", "The band gap is direct, at the zone-boundary point k = (0.5, 0.5, 0). Both edges of the gap belong to the minority spin. The valence bands are as high at the zone-boundary point k = (0.5, 0, 0.5), to within 0.01 eV. Here k is in the reciprocal axes of the conventional cell."]}, "run_times": {"relaxation_and_ground_state": ["The learned potential PET-OMat, first guess at the structure, which DFT may not use (42 atoms): 9 s on 4 vCPUs (Intel Xeon).", "r²SCAN+U single point, 2 runs (42 atoms, spin-polarised): 3.2 min (24 k-points) and 3.3 min (18 k-points) on 4 vCPUs (AMD EPYC).", "r²SCAN+U search for the lowest filling of the orbitals, 4 runs (42 atoms, spin-polarised, light settings): from 2.1 min to 8.5 min (both of those: 8 k-points) on 4 vCPUs (Intel Xeon), summing to 21 min.", "r²SCAN+U search for the lowest filling of the orbitals (42 atoms, 8 k-points, spin-polarised, light settings): 27 s on one H100 GPU.", "r²SCAN+U single point, 5 runs (42 atoms, spin-polarised): from 38 s to 9.9 min (both of those: 18 k-points) on 4 vCPUs, summing to 24 min.", "r²SCAN+U single point, 5 runs (42 atoms, spin-polarised): from 54 s (12 k-points, light settings) to 12 min (24 k-points) on 4 vCPUs, summing to 20 min.", "r²SCAN+U single point, 2 runs (42 atoms, 24 k-points, spin-polarised): 6 to 8 s each on one H100 GPU.", "r²SCAN+U single point, 15 runs: from 16 s (42 atoms, 24 k-points, light settings) to 5.7 min (84 atoms, 36 k-points, spin-polarised) on 16 vCPUs (AMD EPYC), summing to 15 min.", "r²SCAN+U relaxation, 2 runs (42 atoms, spin-polarised): 1.9 min (12 k-points, 2 steps) and 5.5 min (24 k-points, 5 steps) on 4 vCPUs (Intel Xeon).", "r²SCAN+U relaxation, 3 runs (42 atoms, spin-polarised): from 4.2 min (72 k-points, 2 steps) to 23 min (24 k-points, 15 steps) on 16 vCPUs (Intel Xeon), summing to 32 min.", "r²SCAN+U relaxation (42 atoms, 72 k-points, spin-polarised, 2 steps): 9 s on one H100 GPU.", "r²SCAN+U relaxation (42 atoms, 12 k-points, spin-polarised, 6 steps): 3.2 min on 4 vCPUs (AMD EPYC 9R45).", "r²SCAN+U single point with band energies, 2 runs (42 atoms, 72 k-points, spin-polarised): 2.4 min (bands at 66 k-points) and 4.1 min (bands at 107 k-points) on 16 vCPUs (AMD EPYC).", "Together these used 20 vCPU-hours and 50 s of an H100."]}}